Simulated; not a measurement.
{"formula": "BeO", "space_group": "P6_3mc", "property": "the gap and the moments in a hybrid functional", "method": {"name": "a hybrid functional, starting from the crystal as relaxed in r²SCAN", "program": "dft", "settings": {"hybrid": "r2SCAN0"}, "run_in": "r²SCAN0", "as_run": ["The DFT code calculated the crystal as relaxed in r²SCAN, with no atom moved, in r²SCAN0, which has 25% exact exchange at every range, with the rest of exchange and correlation from r²SCAN."], "in_general": "Bands and any moments are made self-consistent in the hybrid from the ground state's magnetic order, with atoms held and without spin–orbit coupling. The less a crystal screens, the more exact exchange it needs. In our tests against 125 nonmagnetic solids' measured gaps, HSE06 was mostly nearer where PBE0 gave under 5 eV, which averaged 0.5 too wide. PBE0 was nearer above. Beyond 6.5 eV both fell short. The DFT code gives the levels and the moments, and our own scripts find the band edges among them."}, "notes": ["The DFT code calculated the crystal as relaxed in r²SCAN, with no atom moved, in r²SCAN0, which has 25% exact exchange at every range, with the rest of exchange and correlation from r²SCAN."], "values": {"band_gap_by_r²SCAN0_in_eV": 10.89}, "structure": {"cell": {"a": 2.69, "c": 4.37}, "sites": [["Be", "2b", "1/3", "2/3", 0], ["O", "2b", "1/3", "2/3", 0.3777]], "relaxed_in": "r²SCAN", "starting_structure": "a measured one from the Crystallography Open Database"}, "notes_on_the_results": {"notes": ["Band gap (r²SCAN0): 10.89 eV, direct, at Γ. r²SCAN's own gap is 8.55 eV, and direct."]}, "run_times": {"this_calculation": ["r²SCAN0 single point (4 atoms, 245 k-points): 2 s on 16 vCPUs (Intel Xeon)."]}}